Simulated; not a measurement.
{"material": "amorphous SiO₂/largely crystalline HfO₂ with an oxide layer of 75% Ac and 25% Pb", "family": "dipole layers between amorphous silica and largely crystalline hafnia", "design": {"dopant": "Pb", "codopant": "Ac", "share": 75}, "added_cations_1e14_per_cm2": {"Ac": 5.44, "Pb": 1.81}, "method": "Learned potentials made this structure. NEP89 quenched the two films, and PET-MAD relaxed them, and then, with every mass set to 25 u, melted the middle of the stack at 5000 K, held it at 3200 K for 4.5 ps, cooled it to 1400 K in 9 ps and then to 100 K, and relaxed it. r²SCAN at 500 eV (PAW, Γ point, dipole correction) then relaxed it for up to 12 steps, towards 0.12 eV/Å. Atoms tagged 0 stayed where the potentials put them, and those tagged 2 moved as one body. The undoped stacks' and crystalline oxides' values were calculated beforehand in the DFT code, with the same PAW files. A threshold shift is the vacuum step of a blank, which is the same stack with a layer of HfO₂, less this stack's.", "check_against_measurements": "This method missed its check: for six elements, differences between mean shifts were 0.32 V off, where 0.25 was allowed and predicting no change gives 0.44. That supports a large change's direction, and not its size. The other quantities are unchecked. No measured shift was compared for Ac. No measured shift was compared for Pb.", "limits": "There is no silicon channel, gate metal or fixed charge, and the layer was put at the interface by hand. The potentials have no explicit long-range electrostatics. PET-MAD's energies favour large dipoles more than r²SCAN's do, so it probably exaggerates differences between layers. The slab's free faces can set its gap. The melt's height is fixed by an assumed volume for each oxide, which the added thickness mostly repeats.", "note": "This is one small glass. Its step scatters from glass to glass by 0.6 to 1.2 V, depending on the layer, so only the mean of many is a prediction. A state's shares are as the DFT code divides it among the atoms, and another division would give other shares.", "zero_of_the_shifts": "The blank only adds HfO₂ to HfO₂, which should shift nothing, yet its vacuum step lies 0.26 ± 0.05 V from that of the stack with no layer, for an unknown cause. So the zero of these shifts is unsure by about that much, and those from the blank were mostly more negative than the measured ones.", "threshold_shift_of_all_cells_V": {"mean": -0.815, "standard_error": 0.072, "cells": 127, "mean_from_the_stack_with_no_layer": -0.549}, "r2SCAN": {"vacuum_step_hafnia_less_silica_eV": -1.089, "slab_gap_eV": 3.637, "highest_filled_state_shares": {"O": 0.78, "Si": 0.0, "Hf": 0.05, "Ac": 0.01, "Pb": 0.17}, "lowest_empty_state_shares": {"O": 0.46, "Si": 0.0, "Hf": 0.53, "Ac": 0.01, "Pb": 0.0}, "threshold_shift_V": -0.294, "largest_force_left_eV_per_angstrom": 0.106, "dopants": {"Ac": {"effective_coordination_number": 6.09, "oxygen_bond_angstrom": 2.574, "share_of_its_oxygens_on_Si": 0.28, "share_of_its_oxygens_on_Hf": 0.88}, "Pb": {"effective_coordination_number": 3.16, "oxygen_bond_angstrom": 2.348, "share_of_its_oxygens_on_Si": 0.29, "share_of_its_oxygens_on_Hf": 0.71}}, "Si_O_Si_bridges": 40, "oxygens_on_one_Si": 16, "O_O_bonds": 0}, "structure_from_the_learned_potentials": {"cell_angstrom": [10.5, 10.5, 30.0], "elements": "O O O O O O O O Si O Si O O O Si O Si O O Si O Si O O Si Si Si O O O Si O O O Si O Si O O O Si O O O O O O O O Si Si Si Si O Si O O O O Si O O Si O Si O Si O O O Si Si Hf O O Hf Hf O O O O Hf O O O O O Hf O Hf O O O O Hf O O Hf O Hf O Hf O O O O O O Hf O O O O Hf Hf Hf O Hf O O Hf O O O Hf O Hf O O O Hf Hf O O Hf O Hf O O O Hf O Hf O O O Ac O O O Ac Ac Pb Ac Pb O Ac O O O Ac O O", "tags": "0010101011011011001010000001111001010101011010001010001011110011101010112121222212122121111211212112121222112222121121221121221221221121111212111111111111111111111", "positions_angstrom": [[5.346, 7.885, 5.611], [6.791, 5.822, 6.012], [0.688, 6.145, 11.734], [0.037, 2.566, 6.827], [9.867, 4.344, 9.87], [3.437, 4.273, 8.246], [6.573, 7.972, 9.895], [1.665, 0.792, 5.859], [2.677, 6.528, 16.355], [9.01, 4.574, 12.095], [1.586, 2.216, 6.621], [7.259, 5.01, 10.021], [6.234, 0.756, 10.417], [2.336, 8.826, 7.357], [7.693, 0.788, 9.68], [1.92, 3.316, 10.247], [7.77, 0.373, 6.46], [4.191, 5.452, 5.987], [9.158, 6.733, 13.442], [1.474, 7.513, 7.834], [4.272, 2.318, 9.754], [8.383, 5.905, 6.281], [7.542, 0.557, 8.055], [5.347, 9.317, 7.807], [9.937, 8.491, 6.071], [5.214, 8.133, 8.922], [2.143, 9.734, 5.996], [3.244, 5.9, 11.316], [2.161, 7.867, 17.124], [4.654, 8.456, 12.547], [9.391, 3.3, 11.045], [5.153, 6.782, 8.007], [8.458, 3.424, 8.146], [6.72, 4.17, 13.905], [2.932, 2.97, 9.061], [4.879, 2.268, 12.32], [5.375, 6.476, 6.41], [8.47, 9.879, 10.097], [8.534, 5.994, 7.906], [3.849, 5.537, 17.05], [9.028, 3.075, 6.648], [9.602, 2.519, 17.046], [10.381, 2.387, 12.017], [8.937, 9.77, 6.161], [2.182, 8.385, 11.623], [9.098, 7.178, 5.534], [3.725, 9.862, 5.555], [1.899, 6.135, 7.054], [8.45, 2.085, 10.403], [8.52, 4.809, 9.017], [7.913, 8.505, 10.724], [2.922, 4.879, 6.815], [5.168, 9.394, 6.179], [10.449, 7.977, 7.526], [7.744, 9.863, 13.425], [0.84, 8.941, 5.292], [4.051, 8.317, 9.971], [3.614, 6.936, 15.058], [6.522, 0.384, 13.734], [9.875, 1.508, 13.33], [6.382, 10.398, 5.746], [2.355, 1.893, 8.007], [3.679, 9.017, 11.426], [3.778, 0.128, 11.242], [7.952, 3.594, 14.838], [8.192, 1.866, 5.952], [4.81, 1.374, 10.942], [2.261, 3.598, 6.023], [1.605, 7.123, 9.405], [8.988, 4.465, 5.797], [1.966, 6.888, 10.97], [9.57, 6.149, 12.012], [3.922, 2.442, 24.283], [1.616, 7.41, 21.002], [2.634, 4.195, 24.653], [2.212, 0.162, 19.602], [1.257, 4.194, 23.183], [0.135, 9.445, 22.886], [7.915, 5.938, 22.692], [7.909, 9.439, 22.692], [6.369, 4.108, 21.031], [3.919, 9.442, 24.284], [0.673, 9.361, 19.175], [5.388, 5.943, 22.885], [5.073, 7.692, 24.704], [5.798, 3.01, 18.663], [2.661, 9.443, 22.7], [5.501, 2.153, 14.282], [3.552, 9.165, 19.919], [7.718, 2.433, 17.921], [9.105, 7.426, 16.533], [7.879, 7.691, 24.644], [8.667, 1.78, 19.61], [1.318, 5.739, 15.979], [1.256, 7.695, 23.185], [4.311, 3.684, 14.954], [2.628, 0.693, 24.655], [8.053, 6.634, 15.078], [6.644, 5.679, 16.475], [3.925, 5.942, 24.281], [4.405, 1.006, 15.409], [6.508, 4.194, 23.178], [6.343, 0.824, 21.022], [10.32, 7.695, 24.708], [5.075, 4.193, 24.705], [2.631, 7.695, 24.656], [0.548, 1.107, 14.331], [3.657, 1.669, 19.721], [9.168, 9.442, 24.276], [2.665, 5.946, 22.7], [0.137, 2.445, 22.887], [5.384, 9.445, 22.888], [7.006, 2.734, 15.882], [9.17, 2.444, 24.276], [7.951, 9.28, 16.962], [0.436, 1.204, 16.339], [5.071, 0.694, 24.708], [5.309, 2.404, 20.566], [7.878, 0.695, 24.641], [10.318, 0.694, 24.705], [0.231, 4.408, 16.996], [9.071, 0.149, 12.945], [7.881, 4.196, 24.654], [7.26, 0.527, 17.518], [6.501, 0.694, 23.175], [7.911, 2.452, 22.693], [5.122, 5.47, 15.276], [0.14, 5.946, 22.892], [10.322, 4.192, 24.707], [1.003, 0.724, 21.03], [1.254, 0.694, 23.183], [9.169, 5.942, 24.279], [0.942, 4.312, 21.078], [3.657, 6.027, 19.872], [6.504, 7.694, 23.175], [8.557, 8.676, 18.784], [3.688, 7.563, 21.099], [1.904, 0.878, 17.697], [8.947, 4.73, 15.461], [2.663, 2.44, 22.701], [1.634, 5.628, 19.846], [5.385, 2.445, 22.887], [0.202, 8.117, 17.724], [6.122, 8.437, 16.947], [7.786, 8.942, 14.785], [1.605, 4.111, 18.43], [3.46, 2.803, 17.239], [0.186, 6.258, 18.578], [10.013, 9.918, 16.701], [8.246, 4.362, 18.669], [9.3, 10.135, 20.523], [9.101, 3.734, 20.797], [2.26, 3.886, 12.261], [5.816, 5.975, 11.617], [5.786, 9.537, 19.416], [6.18, 6.73, 14.056], [6.212, 5.727, 18.918], [8.876, 7.182, 10.888], [1.368, 3.053, 16.064], [5.783, 7.634, 20.829], [4.924, 9.101, 14.912], [8.794, 2.469, 14.053], [7.389, 8.814, 12.227]]}, "structure_after_r2SCAN": {"cell_angstrom": [10.5, 10.5, 30.0], "elements": "O O O O O O O O Si O Si O O O Si O Si O O Si O Si O O Si Si Si O O O Si O O O Si O Si O O O Si O O O O O O O O Si Si Si Si O Si O O O O Si O O Si O Si O Si O O O Si Si Hf O O Hf Hf O O O O Hf O O O O O Hf O Hf O O O O Hf O O Hf O Hf O Hf O O O O O O Hf O O O O Hf Hf Hf O Hf O O Hf O O O Hf O Hf O O O Hf Hf O O Hf O Hf O O O Hf O Hf O O O Ac O O O Ac Ac Pb Ac Pb O Ac O O O Ac O O", "tags": "0010101011011011001010000001111001010101011010001010001011110011101010112121222212122121111211212112121222112222121121221121221221221121111212111111111111111111111", "positions_angstrom": [[5.346, 7.885, 5.611], [6.791, 5.822, 6.012], [0.666, 6.156, 11.729], [0.037, 2.566, 6.827], [9.891, 4.326, 9.828], [3.437, 4.273, 8.246], [6.588, 7.973, 9.836], [1.665, 0.792, 5.859], [2.556, 6.497, 16.196], [9.074, 4.522, 12.062], [1.586, 2.216, 6.621], [7.284, 4.996, 10.028], [6.226, 0.716, 10.398], [2.336, 8.826, 7.357], [7.687, 0.769, 9.676], [1.963, 3.301, 10.277], [7.77, 0.373, 6.46], [4.191, 5.452, 5.987], [9.044, 6.706, 13.349], [1.474, 7.513, 7.834], [4.299, 2.284, 9.649], [8.383, 5.905, 6.281], [7.542, 0.557, 8.055], [5.347, 9.317, 7.807], [9.937, 8.491, 6.071], [5.214, 8.133, 8.922], [2.143, 9.734, 5.996], [3.202, 5.904, 11.333], [2.049, 7.791, 17.034], [4.619, 8.484, 12.492], [9.411, 3.267, 10.995], [5.153, 6.782, 8.007], [8.458, 3.424, 8.146], [6.727, 4.136, 13.732], [2.932, 2.97, 9.061], [4.805, 2.258, 12.218], [5.375, 6.476, 6.41], [8.49, 9.866, 10.064], [8.534, 5.994, 7.906], [3.744, 5.506, 16.883], [9.028, 3.075, 6.648], [9.547, 2.458, 16.922], [10.4, 2.302, 11.913], [8.937, 9.77, 6.161], [2.143, 8.402, 11.581], [9.098, 7.178, 5.534], [3.725, 9.862, 5.555], [1.899, 6.135, 7.054], [8.426, 2.076, 10.377], [8.52, 4.809, 9.017], [7.936, 8.478, 10.658], [2.922, 4.879, 6.815], [5.168, 9.394, 6.179], [10.449, 7.977, 7.526], [7.657, 9.829, 13.325], [0.84, 8.941, 5.292], [4.039, 8.271, 9.953], [3.492, 6.924, 14.91], [6.436, 0.363, 13.566], [9.87, 1.416, 13.208], [6.382, 10.398, 5.746], [2.355, 1.893, 8.007], [3.639, 9.026, 11.372], [3.729, 0.122, 11.13], [7.93, 3.535, 14.671], [8.192, 1.866, 5.952], [4.788, 1.352, 10.862], [2.261, 3.598, 6.023], [1.587, 7.114, 9.398], [8.988, 4.465, 5.797], [1.939, 6.888, 10.969], [9.546, 6.121, 11.954], [3.776, 2.455, 24.096], [1.499, 7.378, 20.799], [2.488, 4.208, 24.466], [2.086, 0.155, 19.438], [1.111, 4.207, 22.996], [-0.011, 9.458, 22.7], [7.769, 5.95, 22.505], [7.763, 9.452, 22.505], [6.223, 4.142, 20.849], [3.773, 9.455, 24.097], [0.576, 9.361, 19.024], [5.242, 5.956, 22.698], [4.927, 7.705, 24.517], [5.704, 2.974, 18.48], [2.515, 9.456, 22.513], [5.47, 2.128, 14.161], [3.417, 9.149, 19.74], [7.661, 2.45, 17.794], [9.022, 7.398, 16.379], [7.733, 7.704, 24.458], [8.557, 1.901, 19.521], [1.216, 5.699, 15.785], [1.11, 7.708, 22.998], [4.254, 3.677, 14.743], [2.482, 0.706, 24.468], [7.954, 6.566, 14.993], [6.55, 5.578, 16.316], [3.779, 5.955, 24.094], [4.384, 1.013, 15.322], [6.362, 4.207, 22.991], [6.22, 0.822, 20.84], [10.174, 7.708, 24.521], [4.929, 4.206, 24.518], [2.485, 7.708, 24.469], [0.551, 0.973, 14.18], [3.568, 1.637, 19.556], [9.022, 9.455, 24.089], [2.519, 5.959, 22.512], [-0.009, 2.458, 22.7], [5.238, 9.458, 22.701], [6.978, 2.66, 15.701], [9.024, 2.456, 24.09], [7.88, 9.246, 16.857], [0.366, 1.146, 16.186], [4.925, 0.707, 24.52], [5.208, 2.413, 20.377], [7.732, 0.708, 24.454], [10.172, 0.706, 24.518], [0.156, 4.339, 16.806], [9.007, 0.085, 12.855], [7.735, 4.209, 24.467], [7.25, 0.484, 17.493], [6.355, 0.707, 22.988], [7.765, 2.464, 22.506], [5.0, 5.456, 15.152], [-0.006, 5.958, 22.705], [10.176, 4.205, 24.52], [0.892, 0.726, 20.866], [1.108, 0.707, 22.996], [9.023, 5.954, 24.092], [0.851, 4.332, 20.9], [3.569, 6.022, 19.69], [6.358, 7.707, 22.988], [8.538, 8.594, 18.641], [3.543, 7.55, 20.917], [1.833, 0.826, 17.512], [8.892, 4.677, 15.327], [2.517, 2.453, 22.514], [1.551, 5.59, 19.631], [5.239, 2.458, 22.7], [0.073, 8.072, 17.623], [6.058, 8.348, 16.921], [7.643, 8.942, 14.705], [1.543, 4.077, 18.235], [3.401, 2.745, 17.086], [0.056, 6.195, 18.434], [9.914, 9.884, 16.555], [8.137, 4.38, 18.455], [9.148, 10.2, 20.337], [8.94, 3.929, 20.641], [2.218, 3.89, 12.307], [5.777, 6.046, 11.6], [5.635, 9.548, 19.251], [6.081, 6.731, 13.989], [6.047, 5.774, 18.72], [8.905, 7.162, 10.799], [1.28, 2.997, 15.858], [5.647, 7.652, 20.665], [4.834, 9.081, 14.852], [8.824, 2.408, 13.943], [7.364, 8.739, 12.147]]}, "run_times": ["melt and quench of 2 cells with the learned potential PET-MAD, 64 runs (163 atoms): 2,033 to 6,212 s each on 4 vCPUs (AMD EPYC, Intel Xeon).", "r²SCAN relaxation, 128 runs (163 atoms): 341 to 1,994 s each on 16 vCPUs (AMD EPYC, Intel Xeon).", "HSE06 single point, 4 runs (163 atoms): 802 to 1,280 s each on 16 vCPUs (AMD EPYC, Intel Xeon)."]}